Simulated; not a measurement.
{"formula": "NbAs", "space_group": "I4_1md", "property": "pair of antisites", "of": {"defect": "As and Nb on each other's sites", "charge": 0}, "method": {"name": "r²SCAN supercell, relaxed in a fixed cell", "program": "our DFT code", "known_error": "It wasn't checked against measurement; in our tests larger cells changed it by up to 0.52 eV, and may change it by more where the two atoms aren't neighbours or leave their sites."}, "notes": ["Two nearby atoms of unlike elements, from among As and Nb, were exchanged in a supercell of 48 atoms that repeats every 9.8 Å, and all atoms were relaxed in the fixed cell."], "caution": "The crystal's structure or ground state is in some doubt; see the notes after the results.", "structure": {"cell": {"a": 3.458, "c": 11.763}, "sites": [["Nb", "4a", 0, 0, 0], ["As", "4a", 0, 0, 0.4178]], "relaxed_in": "r²SCAN", "starting_structure": "a measured one from the Crystallography Open Database"}, "values": {"energy_to_exchange_two_nearby_atoms_eV": 5.8}, "ground_state": {"method": "r²SCAN", "program": "our DFT code", "energy_above_hull_meV_per_atom": 0, "magnetic_order": "none"}, "notes_on_the_results": {"notes": ["The cheapest pair is As–Nb (2.63 Å), whose exchange takes 5.80 eV.", "The mean distance to the atoms that were nearest to each site goes from 2.63 to 2.93 Å with Nb on As's site (5 Nb and 1 As, which end at 2.56 to 3.35 Å) and from 2.63 to 2.68 Å with As on Nb's site (1 Nb and 5 As, which end at 2.42 to 3.30 Å). The distances that shorten by 0.4 Å or more, to under 3.6 Å, are 2 As–Nb from 3.43 to 2.64 Å, 1 As–Nb from 3.46 to 2.71 Å, 2 As–Nb from 3.43 to 2.91 Å, 1 As–As from 4.34 to 3.38 Å and 1 As–As from 4.34 to 3.60 Å. In all, 1 As and 1 Nb move by 1.0 Å.", "A learned potential (PET-OMat) gave DFT its first guesses, and found no other low minimum by pushing the atoms around this pair, leaving aside any in which it goes back. Also relaxed: As–Nb (2.62 Å), 0.83 eV higher.", "The remaining notes are on the crystal's structure and ground state.", "Only estimates put some other structures of this formula higher, so one may still be lower. They rest partly on a stored DFT result in ABINIT's r²SCAN, shifted by a fit to the scale of our DFT code's r²SCAN, and partly on a structure that a learned potential relaxed, and DFT didn't.", "The ground state's bands, in r²SCAN, touch or overlap only slightly, and that functional can close a real gap."]}, "run_times": {"this_property": ["The learned potential PET-OMat, relaxations of a supercell with an antisite pair, 2 runs (48 atoms, 1 defect position): 24 s each on 16 vCPUs (Intel Xeon).", "Our DFT code, r²SCAN relaxation in a fixed cell, 4 runs (48 atoms, 3×3×3 k-mesh): from 5.7 min (3 steps) to 17 min (6 steps) on 16 vCPUs, summing to 39 min.", "Our DFT code, r²SCAN single point, 7 runs: from 34 s (4 atoms, 2,304 k-points) to 18 min (48 atoms, 192 k-points) on 16 vCPUs, summing to 63 min.", "Our DFT code, r²SCAN single point (4 atoms, 324 k-points): 3 s on 4 vCPUs (AMD EPYC).", "Together these used 27 vCPU-hours.", "Its runs, timed or not, include those on the perfect crystal."]}}